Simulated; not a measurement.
{"formula": "AuIrTe4", "space_group": "P2/m", "property": "band gap", "method": {"name": "HSE06, without phonons or spin–orbit coupling, but for the values that name the coupling", "program": "dft", "known_error": "In our tests HSE06 closed several narrow gaps, of up to 0.3 eV, and an optical one of 0.75 eV. A zero can also be false where the real crystal has a lower symmetry."}, "notes": ["The calculation keeps the crystal's symmetry, so it could miss a gap that needs orbitals or charges to order, or atoms to pair."], "structure": {"cell": {"a": 5.297, "b": 4.031, "c": 7.455, "beta": 90.96}, "sites": [["Au", "1a", 0, 0, 0], ["Ir", "1f", 0, 0.5, 0.5], ["Te", "2m", 0.2834, 0, 0.3812], ["Te", "2n", 0.2254, 0.5, 0.821]], "relaxed_in": "r²SCAN+rVV10", "starting_structure": "a calculated one from the Alexandria database"}, "values": {"band_gap_eV": 0.0, "band_gap_with_spin_orbit_eV": 0.0}, "ground_state": {"method": "r²SCAN+rVV10", "program": "dft", "energy_above_hull_meV_per_atom": 0, "band_gap_eV": 0.0, "band_gap_with_spin_orbit_eV": 0.0, "magnetic_order": "none"}, "notes_on_the_results": {"notes": ["The valence and conduction bands overlap, by at least 0.19 eV.", "When HSE06 is made self-consistent with spin–orbit coupling, any gap is still under 0.05 eV.", "The remaining notes are on the crystal's structure and ground state.", "Spin–orbit coupling takes the ground state's density of states at the Fermi level from 0.14 to 0.17 per eV per atom."]}, "run_times": {"this_property": ["HSE06 single point with band energies (6 atoms, 96 k-points, bands at 8 k-points): 21 s on 16 vCPUs (AMD EPYC).", "HSE06 single point (6 atoms, 96 k-points): 15 s on 16 vCPUs (AMD EPYC).", "HSE06+SOC single point with band energies (6 atoms, 96 k-points, bands at 3 k-points): 2.7 min on 16 vCPUs (AMD EPYC).", "Together these used 53 vCPU-minutes."]}}